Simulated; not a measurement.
{"title": "A matched pair for the selective deposition of HfO₂: Hf(MeCp)₂Me₂, with SiMe₃(NMe₂) as the inhibitor, on Cu(111) and on SiO₂", "precursor": "Hf(MeCp)₂Me₂ [dimethylbis(methylcyclopentadienyl)hafnium]", "inhibitor": "SiMe₃(NMe₂) [(dimethylamino)trimethylsilane]", "co-reactant": "H₂O [water]", "series": ["Selective deposition: each precursor, after SiMe₃(NMe₂) [(dimethylamino)trimethylsilane], on two surfaces. The first is bare Cu(111), and the second is amorphous SiO₂ with 4.1 OH per nm²", "Selective deposition: Hf(MeCp)₂Me₂ [dimethylbis(methylcyclopentadienyl)hafnium], after each inhibitor, on two surfaces. The first is bare Cu(111), and the second is amorphous SiO₂ with 4.1 OH per nm²"], "method": "Plane-wave PAW DFT, on periodic slabs. Learned potentials quenched any glass and proposed the poses and paths, and r²SCAN+rVV10 refined the lowest, so it gives the structures, bond lengths and charges. The other functionals' energies are single points on those structures, with hybrids only where the slab has a gap. A lower pose or path may exist, and only a few sorts of first reaction were searched. On a layer those were up to three sorts at what is left of the surface, and one attack on the inhibitor.", "known_errors": "Such calculations failed our test of whether they predict a measured selectivity. A kinetic rule, which we fixed beforehand, turned their energies into a call of growth on one surface, on the other, or with no selectivity. It was right for 22 of 50 published cases (44%), where always saying “no selectivity” is right for 25. Of the 25 selective cases it got 6 and had 3 backwards, and it called 9 of the other 25 selective. Where all the functionals agreed it was right for 19 of 38. On 24 further cases it got 11, as does that same guess. This tests the slabs, the energies and that rule together, and says nothing of any one energy's accuracy. The simpler comparisons of rates that are given here weren't tested themselves, and neither they nor the methods' agreement should be read as a forecast of whether or where a film grows. Each surface is one small, ideal patch, which is taken to stay as it is. A rate is that of the most reactive site that was found, however scarce, so a face with few such sites can seem as reactive as one with many. Steps, grain boundaries, dirt, later reactions, the precursor's decomposition in the gas and the growth of nuclei are left out, so a ratio of first steps' rates isn't a film's selectivity. This method's transition states missed our check against measurements: r²SCAN+rVV10 put 18 of 19, mostly of small molecules on silicon and metals, lower against the gas than experiments do, and was off by 0.38 eV on average (76% of their mean size, or 3.7 decades in a rate at 250 °C), and rev-vdW-DF2 by 0.30 eV (59%). A second check judged r²SCAN+rVV10's mean errors by pass marks that we fixed beforehand. Its measurements are mostly of small molecules, and its desorptions mostly of weakly bound ones, near 200 K. The 55 free-energy barriers to desorption from metals were 22% off, mostly too high, which passes, but is no better than guessing one value for all (rev-vdW-DF2 was 30% off, mostly too low, and misses). Without Au and Ag r²SCAN+rVV10's error is 32%, which would miss. The 31 on bare oxides and graphite were 18% off, which passes (rev-vdW-DF2 was 29% off, and misses). The 20 prefactors of desorption were 1.5 decades off, mostly too high, which only just passes, but is no better than guessing one value for all. The 16 free-energy barriers to a first reaction on metals were 26% off, mostly too low, which misses (rev-vdW-DF2 was 26% off, mostly too low, and misses). The 14 free-energy barriers to a layer's decomposition on metals were 51% off, mostly too high, which misses, and is no better than guessing one value for all (rev-vdW-DF2 was 50% off, and misses). The worst was four times too high, in a perfect layer that left its fragments no free site, and 3 more layers gave no value. The 10 chances that a precursor reacts at a collision were 4.2 decades off, too high in 8, which misses, and is no better than guessing one value for all (rev-vdW-DF2 was 4.0 decades off, too high in 8, and misses). About half of those references are our estimates from the dose that saturates a face, whereas the calculation is for its best site. The 12 chances that H₂ or CH₄ reacts at a collision with a metal were 1.6 decades off, too high in 12, which passes (rev-vdW-DF2 was 1.0 decades off, too high in 10, and passes). The 43 full layers' densities were 27% off, which misses. On metals the outcome was right for 42 of 43 molecules that react on heating, and 18 of 27 that leave whole, which misses. Another 5 of its slowest cases hadn't ended. No rate was checked for a precursor of Mo, Ru or Hf, on a native oxide, or for any precursor on a layer. The SiO₂ slab isn't in its lowest form. The values here count from the slab as it was prepared, unless they say otherwise.", "definitions": "Energies are electronic ones, in eV, with no zero-point term. A binding energy, a top and a reaction energy count from the surface and the molecule apart, and are negative where they lie lower. A reaction's top is its highest saddle, or what stands in for one, and its products may lie higher still. Its barrier is that top above the whole molecule's bound state, as it's given. No barrier was searched between that state and the gas or a path's start, so the desorption barrier is taken as the binding's size. A reaction's values are those of the site where its path was followed, and its product may lie lower at another. A table of the fastest reaction's rates takes each method's own fastest at each temperature. But on a layer each reaction's way in from the gas was followed too, and gives the top where it's the harder step. A layer's loss counts from the intact layer, with any co-reactant apart. It's that of one of the better-held molecules, so a weaker one may go sooner, and the last ones later. A method that has no value for it is given r²SCAN+rVV10's in the fates. Those and the uptakes are a freshly dosed layer's, before any co-reactant. A star marks what is bound to the surface, and ·H a molecule or ligand that has taken up a hydrogen.", "rates": {"about": "Rates are by transition-state theory, from each named method's energies on r²SCAN+rVV10's structures, with a value for each temperature. The spread is the range of the methods' logarithms. rev-vdW-DF2 and optB88-vdW are close kin, so their agreement shows little. Gases are ideal, with their translation, rigid rotation, symmetry number and spin. Calculated vibrations are r²SCAN+rVV10's harmonic ones, of the whole molecule and of the surface's light atoms that it engages. A small imaginary one counts as real, and any under 50 cm⁻¹ is raised to that. Estimated vibrations come from a rule of ours, which turns a gas's rigid motions into soft vibrations and is fitted to calculated ones, so their prefactors are only typical ones. On 919 calculated states, most of them outside that fit, it misses the free energy's thermal part by 12% on average (about 13-fold in a rate at 280 °C), and by far more with bulky ligands, so it's shifted to match a like calculated state where there is one. For a bulky precursor that is bonded or reacting on an insulator's layer, that shift instead comes from fits of ours to how tightly its structure is held, made on about 4,000 calculated states. With each face left out in turn, they miss those states' thermal part by 5% on average (about threefold in a rate at 250 °C). They're less sure in the most crowded states, and at a top that is no saddle. Every site is taken to cover 0.2 nm², to match the calculated one, to ignore its neighbours and to trap each molecule that strikes it while it's empty. Desorption follows from that by detailed balance. “At once” marks a constant over kT/h, about 10¹³ s⁻¹, where this theory fails and no spread is given. A reaction's rate is how fast an unreacted site is converted for good, if that were its only reaction. A product can fall back until its by-product leaves, or until a further step uses it up, which is assumed to take a second. Only the time that a site spends unreacted is counted, so a rate can exceed that step's. A layer's group that leaves as a molecule counts as lost only once it's in the gas. An H atom that splits off an arriving molecule on a metal is assumed not to return. The rate includes the wait for a molecule, so it can't exceed the collisions, and methods that all reach that limit may still differ on the barrier. Tunnelling, other conformers and a weakly bound molecule's free gliding are left out, so the spread isn't the whole error. These are single steps on an ideal face, and not rates of growth.", "celsius": [150, 250, 350], "pressures_Pa": {"precursor": 10, "inhibitor": 100, "co-reactant": 100}}, "surfaces": {"Cu(111)": {"is": "bare Cu(111)", "work_function_eV": {"r²SCAN+rVV10": 4.94}}, "SiO₂": {"is": "amorphous SiO₂ with 4.1 OH per nm²", "note": "This is one patch of 1.5 nm² of one glass, whose sites differ from each other and from other patches'. It has strained small rings, and hollows about 5 Å deep.", "slab's_band_edges_from_the_vacuum_eV": {"r²SCAN+rVV10": {"highest_filled": -8.15, "lowest_empty": -1.93}, "HSE06-D3(BJ)": {"highest_filled": -9.09, "lowest_empty": -1.75}}}}, "precursor_on_the_clean_surfaces": {"Cu(111)": {"cell": "1.48 nm², 108 atoms before the gas, 3×3 k-points and 510 eV", "whole_molecule": {"shortest_distances_Å": {"its H to the face's Cu": 2.05}, "bader_charge_of_the_bound_molecule_e": 0.04, "binding_energy_eV": {"r²SCAN+rVV10": -1.14, "rev-vdW-DF2": -0.84, "optB88-vdW": -1.02, "spread": "0.30 eV (26%)"}, "vibrations": "calculated", "desorption": {"log10_prefactor_per_second_at_250_C": 17.0, "log10_rate_constant_per_second": {"r²SCAN+rVV10": [4.0, 6.5, 8.2], "rev-vdW-DF2": [7.6, 9.4, 10.6], "optB88-vdW": [5.4, 7.7, 9.1], "spread": [3.6, 2.9, 2.4]}}}, "fastest_reaction_by_r²SCAN+rVV10_at_250_C": {"equation": "Hf(MeCp)₂Me₂ → C₁₄H₁₉Hf* + H*, by C–H scission", "doubts": ["Some of these results are doubtful; see the notes after them."], "sort": "scission of one of its C–H bonds", "lengths_at_its_top_Å": {"C–H, parting": 1.65}, "bader_charge_of_the_gas's_atoms_at_its_end_e": -0.73, "reaction_energy_eV": {"r²SCAN+rVV10": -0.95, "rev-vdW-DF2": -0.36, "optB88-vdW": -0.43, "spread": "0.59 eV (62%)"}, "vibrations": "calculated", "log10_prefactor_per_second_at_250_C": 12.7, "notes_on_the_results": {"doubts": ["By r²SCAN+rVV10 at 250 °C its H could return within a second, so its rate holds only if that H is carried off.", "Its reaction energy is that of a lower form of the product, to which no way was calculated."]}}, "other_reactions": [{"equation": "Hf(MeCp)₂Me₂ → Hf(MeCp)₂Me* + Me*", "r²SCAN+rVV10": {"reaction_energy_eV": -1.13}, "notes_on_the_results": {"doubts": ["At 250 °C its product mostly falls back."]}}, {"equation": "Hf(MeCp)₂Me₂ → Hf(MeCp)Me₂* + MeCp*", "doubts": ["Some of these results are doubtful; see the notes after them."], "r²SCAN+rVV10": {"reaction_energy_eV": -1.25}, "notes_on_the_results": {"doubts": ["Its saddle is very loose, or another motion's.", "Its reaction energy is that of a lower form of the product, to which no way was calculated."]}}]}}, "inhibitor_on_the_clean_surfaces": {"Cu(111)": {"cell": "0.88 nm², 64 atoms before the gas, 4×4 k-points and 510 eV", "whole_molecule": {"shortest_distances_Å": {"its N to the face's Cu": 2.36}, "its_most_stretched_bond": "Si–N, by 4%", "bader_charge_of_the_bound_molecule_e": 0.0, "binding_energy_eV": {"r²SCAN+rVV10": -0.93, "rev-vdW-DF2": -0.66, "optB88-vdW": -0.81, "spread": "0.27 eV (29%)"}, "vibrations": "calculated", "desorption": {"log10_prefactor_per_second_at_250_C": 18.0, "log10_rate_constant_per_second": {"r²SCAN+rVV10": [7.8, 9.7, 11.0], "rev-vdW-DF2": [11.0, 12.4, "at once"], "optB88-vdW": [9.2, 10.9, 12.0], "spread": [3.2, 2.7, null]}}}, "fastest_reaction_by_r²SCAN+rVV10_at_250_C": {"equation": "SiMe₃(NMe₂) → C₅H₁₄NSi* + H*, by C–H scission", "doubts": ["Some of these results are doubtful; see the notes after them."], "sort": "scission of one of its C–H bonds", "lengths_at_its_top_Å": {"C–H, parting": 2.1}, "bader_charge_of_the_gas's_atoms_at_its_end_e": -0.26, "reaction_energy_eV": {"r²SCAN+rVV10": -0.37, "rev-vdW-DF2": -0.09, "optB88-vdW": -0.17, "spread": "0.28 eV (76%)"}, "vibrations": "calculated", "log10_prefactor_per_second_at_250_C": 13.2, "notes_on_the_results": {"doubts": ["By r²SCAN+rVV10 at 250 °C its H could return within a second, so its rate holds only if that H is carried off."]}}, "other_reactions": [{"equation": "SiMe₃(NMe₂) → SiMe₃* + NMe₂*", "r²SCAN+rVV10": {"reaction_energy_eV": -0.45}}]}, "SiO₂": {"cell": "1.45 nm², 101 atoms before the gas, 1×1 k-points and 540 eV", "whole_molecule": {"shortest_distances_Å": {"its N to the face's H": 1.61}, "its_most_stretched_bond": "Si–N, by 3%", "bader_charge_of_the_bound_molecule_e": 0.12, "binding_energy_eV": {"r²SCAN+rVV10": -1.08, "rev-vdW-DF2": -1.06, "optB88-vdW": -1.3, "HSE06-D3(BJ)": -1.18, "ωB97M-V": -1.06, "spread": "0.24 eV (22%)"}, "vibrations": "calculated", "desorption": {"log10_prefactor_per_second_at_250_C": 18.4, "log10_rate_constant_per_second": {"r²SCAN+rVV10": [6.5, 8.8, 10.3], "rev-vdW-DF2": [6.8, 9.0, 10.5], "optB88-vdW": [4.0, 6.7, 8.6], "HSE06-D3(BJ)": [5.4, 7.9, 9.6], "ωB97M-V": [6.9, 9.1, 10.6], "spread": [2.9, 2.4, 2.0]}}}, "fastest_reaction_by_r²SCAN+rVV10_at_250_C": {"equation": "O–H* + SiMe₃(NMe₂) → O–SiMe₃* + HNMe₂", "doubts": ["Some of these results are doubtful; see the notes after them."], "sort": "exchange of its NMe₂ with the face's O–H", "lengths_at_its_top_Å": {"O–H, parting": 2.16, "H–N, forming": 1.02, "Si–O, forming": 1.93}, "reaction_energy_with_the_by_product_in_the_gas_eV": {"r²SCAN+rVV10": -0.99, "rev-vdW-DF2": -0.92, "optB88-vdW": -1.02, "HSE06-D3(BJ)": -1.01, "ωB97M-V": -1.0, "spread": "0.10 eV (10%)"}, "desorption_barrier_of_the_by_product_eV": {"r²SCAN+rVV10": 0.51, "rev-vdW-DF2": 0.47, "optB88-vdW": 0.66, "HSE06-D3(BJ)": 0.54, "ωB97M-V": 0.54, "spread": "0.19 eV (37%)"}, "vibrations": "calculated", "log10_prefactor_per_second_at_250_C": 12.1, "notes_on_the_results": {"doubts": ["An approximate top stands in for its transition state, so its rate is rough.", "Its top is a saddle that a separate search of ours found, and wasn't converged again here."]}}}}, "inhibitor_layers": {"Cu(111)": {"form": "a layer of SiC₅H₁₄N from SiMe₃(NMe₂), held by C–Cu bonds (SiMe₃(NMe₂) → SiC₅H₁₄N* + ½ H₂)", "height_Å": 6.2, "bonds_to_the_face": {"C–Cu": {"for_each_molecule": 1.5, "mean_Å": 2.17}, "N–Cu": {"for_each_molecule": 0.2, "mean_Å": 2.19}}, "share_of_the_face_hidden_from_above": 0.98, "widest_opening_from_above_Å": 0.5, "widest_opening_with_one_missing_Å": 5.2, "energy_of_adding_the_first_eV": {"r²SCAN+rVV10": -0.1, "rev-vdW-DF2": 0.21, "optB88-vdW": 0.15, "spread": "0.31 eV (310%)"}, "notes_on_the_results": {"doubts": ["By r²SCAN+rVV10 this form wouldn't be taken up in 100 s at 100 Pa and then stay for a second, between 100 and 300 °C, so the layer may not form.", "At 200 °C, with the inhibitor at 100 Pa and what it gives off at 0.1 Pa, this layer's free energy is about 2.2 eV a cell above that of the clean face, by r²SCAN+rVV10 and a lone molecule's thermal terms. So it would fill only with more of the inhibitor, or less of that gas."]}}, "SiO₂": {"form": "a layer of SiC₃H₉ from SiMe₃(NMe₂), held by Si–O bonds, in place of some of the face's H (SiMe₃(NMe₂) + H* → SiC₃H₉* + C₂H₇N)", "molecules_in_the_cell": 4, "molecules_per_nm2": 2.8, "height_Å": 3.1, "bonds_to_the_face": {"Si–O": {"for_each_molecule": 1.0, "mean_Å": 1.67}}, "share_of_the_face_hidden_from_above": 0.79, "widest_opening_from_above_Å": 3.2, "widest_opening_with_one_missing_Å": 5.1, "face's_protons_left_in_the_cell": {"O–H": 2}, "energy_of_adding_the_first_eV": {"r²SCAN+rVV10": -1.06, "rev-vdW-DF2": -0.97, "optB88-vdW": -1.11, "HSE06-D3(BJ)": -1.12, "ωB97M-V": -1.06, "spread": "0.15 eV (14%)"}, "loss_by_heat": {"equation": "C₃H₉OSi* + H* → C₃H₁₀OSi", "doubts": ["Some of these results are doubtful; see the notes after them."], "reaction_energy_with_the_by_product_in_the_gas_eV": {"r²SCAN+rVV10": 2.16, "rev-vdW-DF2": 1.95, "optB88-vdW": 2.21, "HSE06-D3(BJ)": 2.31, "ωB97M-V": 2.17, "spread": "0.36 eV (17%)"}, "vibrations": "calculated and estimated", "log10_rate_per_molecule_per_second": {"r²SCAN+rVV10": [-5.6, -1.4, 1.1], "rev-vdW-DF2": [-3.7, -0.4, 1.9], "optB88-vdW": [-6.0, -1.5, 1.2], "HSE06-D3(BJ)": [-7.2, -2.5, 0.2], "ωB97M-V": [-5.7, -1.7, 0.8], "spread": [3.5, 2.1, 1.7]}, "notes_on_the_results": {"doubts": ["Its top has no imaginary vibration among the atoms that were moved, so it's very flat, or needs more of the face to move.", "A path with a saddle 0.28 eV lower was passed over, for its poorer product or its other stages.", "The step C₃H₉OSi* + H* → C₃H₁₀OSi uses up a cell's 2 remaining acidic H, so by itself it can take at most 2 of its 4 molecules, and only thins the layer.", "The layer is crowded, in that its weakest molecule gains 0.4 eV less than a lone one in r²SCAN+rVV10. Any one molecule's loss can relieve that, so a fast loss may only thin the layer."]}}, "loss_by_H₂O": {"equation": "C₃H₉Si* + H₂O → C₃H₁₀OSi + H*", "doubts": ["Some of these results are doubtful; see the notes after them."], "reaction_energy_with_the_by_product_in_the_gas_eV": {"rev-vdW-DF2": 0.29, "optB88-vdW": 0.51, "HSE06-D3(BJ)": 0.46, "ωB97M-V": 0.45}, "vibrations": "calculated", "log10_rate_per_molecule_per_second": {"rev-vdW-DF2": [-12.5, -9.8], "HSE06-D3(BJ)": [-14.0, -11.0, -9.0], "ωB97M-V": [-13.4, -10.5, -8.6]}, "notes_on_the_results": {"doubts": ["The layer is crowded, in that its weakest molecule gains 0.4 eV less than a lone one in r²SCAN+rVV10. Any one molecule's loss can relieve that, so a fast loss may only thin the layer."]}}}}, "precursor_on_a_full_layer": {"Cu(111)": "It wasn't calculated, since this layer isn't shown to stay at any of these temperatures, by any of the methods.", "SiO₂": {"note": "These take the layer as given, though r²SCAN+rVV10 doesn't show it to stay at 350 °C.", "cell": "1.45 nm², with 149 atoms in the slab and its layer, 1×1 k-points and a cutoff of 540 eV", "not_searched": ["The clean face's reaction O–H* + Hf(MeCp)₂Me₂ → O–Hf(MeCp)Me₂* + MeCpH wasn't searched here."], "whole_molecule": {"shortest_distances_Å": {"its H to an inhibitor's H": 2.22}, "height_of_its_Hf_above_the_undisturbed_layer's_highest_heavy_atom_Å": 2.8, "bader_charge_of_the_bound_molecule_e": 0.0, "binding_energy_eV": {"r²SCAN+rVV10": -0.63, "rev-vdW-DF2": -0.59, "optB88-vdW": -0.88, "HSE06-D3(BJ)": -0.72, "ωB97M-V": -0.74, "spread": "0.29 eV (46%)"}, "vibrations": "estimated", "desorption": {"log10_rate_constant_per_second": {"r²SCAN+rVV10": [12.1, "at once", "at once"], "rev-vdW-DF2": [12.6, "at once", "at once"], "optB88-vdW": [9.2, 11.0, 12.1], "HSE06-D3(BJ)": [11.1, 12.5, "at once"], "ωB97M-V": [10.8, 12.3, "at once"], "spread": [3.4, null, null]}}}, "other_reactions": [{"equation": "O–[C₃H₉Si]* + Hf(MeCp)₂Me₂ → O–Hf(MeCp)₂Me* + [C₃H₉Si]Me, where the inhibitor's group is in square brackets", "doubts": ["Its way in between the inhibitors wasn't followed all the way from the gas, and may have a higher point."], "r²SCAN+rVV10": {"reaction_energy_with_the_by_product_in_the_gas_eV": -0.75}}]}}, "precursor_on_a_layer_with_one_molecule_missing": {"Cu(111)": "It wasn't calculated, since this layer isn't shown to stay at any of these temperatures, by any of the methods.", "SiO₂": {"note": "These take the layer as given, though r²SCAN+rVV10 doesn't show it to stay at 350 °C.", "cell": "1.45 nm², with 137 atoms in the slab and its layer, 1×1 k-points and a cutoff of 540 eV", "not_searched": ["The clean face's reaction O–H* + Hf(MeCp)₂Me₂ → O–Hf(MeCp)Me₂* + MeCpH wasn't searched here."], "whole_molecule": {"shortest_distances_Å": {"its H to the face's O": 2.38}, "height_of_its_Hf_above_the_undisturbed_layer's_highest_heavy_atom_Å": 2.2, "bader_charge_of_the_bound_molecule_e": 0.01, "binding_energy_eV": {"r²SCAN+rVV10": -0.83, "rev-vdW-DF2": -0.8, "optB88-vdW": -1.13, "HSE06-D3(BJ)": -0.96, "ωB97M-V": -0.94, "spread": "0.33 eV (40%)"}, "vibrations": "estimated", "desorption": {"log10_prefactor_per_second_at_250_C": 18.4, "log10_rate_constant_per_second": {"r²SCAN+rVV10": [9.8, 11.4, 12.5], "rev-vdW-DF2": [10.2, 11.8, 12.8], "optB88-vdW": [6.3, 8.6, 10.2], "HSE06-D3(BJ)": [8.3, 10.2, 11.5], "ωB97M-V": [8.5, 10.4, 11.7], "spread": [3.9, 3.2, 2.6]}}}, "fastest_reaction_by_r²SCAN+rVV10_at_250_C": {"equation": "O–H* + Hf(MeCp)₂Me₂ → O–Hf(MeCp)₂Me* + CH₄", "sort": "exchange of its Me with the face's O–H", "lengths_at_its_top_Å": {"O–H, parting": 1.18, "Hf–C, parting": 2.51, "H–C, forming": 1.42, "Hf–O, forming": 2.65}, "reaction_energy_with_the_by_product_in_the_gas_eV": {"r²SCAN+rVV10": -1.91, "rev-vdW-DF2": -1.77, "optB88-vdW": -2.17, "HSE06-D3(BJ)": -1.94, "ωB97M-V": -2.05, "spread": "0.40 eV (21%)"}, "desorption_barrier_of_the_by_product_eV": "The products lie under 0.1 eV higher apart than where the path ended, which may be a strained state.", "vibrations": "calculated and estimated", "log10_prefactor_per_second_at_250_C": 12.2}}}, "comparison": {"about": "These are calculated steps on ideal slabs, and no forecast of whether or where a film grows, even where the methods agree. A rule that we built on such steps called 22 of 50 published cases of selective deposition rightly (44%), where always saying “no selectivity” gets 25. What follows comes from the same states as the rates above. The precursor's uptake is how often an empty site gains it for at least a second. Where the bound molecule stays that long, every collision is assumed to count, less any that a calculated saddle before that state turns back. Otherwise it's the collisions times the chance of its likeliest reaction that leaves its central atom there. It has a range where a product can fall back or carry that atom off, or where the whole molecule, if it ignored its neighbours, would fill most sites but leaves within a second, as the further step that uses that state up takes a second or no time. Where r²SCAN+rVV10 has a by-product leave within that second, its calculated exit is the further step, and gives no range. By our own criterion the inhibitor stays where a lone molecule takes the layer's form within 100 s at 100 Pa, and then can't return to the gas within a second. A form that loses an H to a metal, or an acidic one to a bare metallic nitride's N or a metal's adsorbed O (whose hop to the metal is assumed), stays instead unless it's over 0.2 eV uphill in free energy, with that H adsorbed or gone as H₂ at 0.1 Pa, and always where we lack the H's energy. The layer is then taken to be complete, unless heat removes one of its molecules, or takes one over the top of a scission on a metal (other than a β hydrogen's), within a second, which may only thin it, and the precursor then has no rate. Nor has it where a form that wouldn't last crosses such a top, or loses one of two fragments other than H, sooner than it returns to the gas. Otherwise, where no form stays the surface is taken to be clean, though a few molecules may still break there, and where only another form does, whose layer wasn't calculated, the precursor has no rate. A layer is full by our own cut-off on what a further molecule gains, and a missing molecule's site is as it was before the inhibitor came. Further bonds, cross-links and reactions of a molecule's leftover ligands are left out, and only a few sorts of loss were searched. A form that has given off a by-product is assumed not to return, though on a hydroxylated oxide it might, by taking a neighbouring OH's proton.", "the_inhibitor's_fate": {"Cu(111)": {"r²SCAN+rVV10": ["doesn't stay", "doesn't stay", "doesn't stay"], "rev-vdW-DF2": ["doesn't stay", "doesn't stay", "doesn't stay"], "optB88-vdW": ["doesn't stay", "doesn't stay", "doesn't stay"]}, "SiO₂": {"r²SCAN+rVV10": ["stays", "stays", "is thinned by heat"], "rev-vdW-DF2": ["stays", "stays", "is thinned by heat"], "optB88-vdW": ["stays", "stays", "is thinned by heat"], "HSE06-D3(BJ)": ["stays", "stays", "is thinned by heat"], "ωB97M-V": ["stays", "stays", "is thinned by heat"]}}, "log10_of_the_precursor's_uptake_on_Cu(111)_over_that_on_SiO₂": {"without the inhibitor": {"r²SCAN+rVV10": ["-3.9 to 0.7", "-2.9 to -0.4", "-2.1 to -0.4"], "rev-vdW-DF2": ["-8.3 to -5.1", "-6.4 to -4.2", "-5.0 to -3.5"], "optB88-vdW": ["-9.1 to -5.6", "-8.1 to -5.7", "-7.1 to -5.3"], "spread": [6.3, 5.3, 5.0]}}, "at_250_C": {"the inhibitor": "By r²SCAN+rVV10, on Cu(111) the inhibitor doesn't stay, and on SiO₂ it stays. On SiO₂ the inhibitor's own barrier is rough, as its top is no saddle. On SiO₂ heat removes a better-held molecule of the layer in very roughly 10^1 s (C₃H₉OSi* + H* → C₃H₁₀OSi, +2.2 eV), but that uses up the acidic H, and so only thins it. What that leaves can differ from the calculated gap. On SiO₂ one more molecule would still lower the free energy, by about 0.5 eV. On SiO₂ our full layer is denser than most measured trimethylsilyl layers on silica, so a real one may block far less.", "without the inhibitor": "By r²SCAN+rVV10, on Cu(111) the precursor is taken up by reacting (Hf(MeCp)₂Me₂ → C₁₄H₁₉Hf* + H*, by C–H scission), at about 10^0 s⁻¹, or at about 10^2 s⁻¹ if the product of another path (Hf(MeCp)₂Me₂ → Hf(MeCp)₂Me* + Me*), which can fall back, is used up at once. On Cu(111) that holds only if the H that it loses doesn't return. On SiO₂ the precursor is taken up by reacting (O–H* + Hf(MeCp)₂Me₂ → O–Hf(MeCp)₂Me* + CH₄), at about 10^2 s⁻¹. Its calculated uptake is left undecided between the two by r²SCAN+rVV10, but at least tenfold faster on SiO₂ by rev-vdW-DF2 and optB88-vdW."}}, "run_times": {"about": "Measured hours of all the calculations that this pair draws on, most of which other records share. A card is a GPU.", "programs": ["dft", "dft", "PET-MAD-S 1.6.0", "dft-python", "simple-dftd3 1.7"], "r²SCAN+rVV10": {"core_hours": 2690.7, "card_hours": 0.21}, "rev-vdW-DF2": {"core_hours": 167.37}, "optB88-vdW": {"core_hours": 162.64}, "HSE06-D3(BJ)": {"core_hours": 4.52, "card_hours": 0.24}, "ωB97M-V": {"core_hours": 15.87, "card_hours": 0.48}, "searches, and other runs": {"core_hours": 575.93, "card_hours": 0.22}}}